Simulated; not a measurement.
{"formula": "SrMgZnF6", "space_group": "P-31c", "property": "spin–orbit splittings at the band edges", "method": {"name": "r²SCAN with spin–orbit coupling", "program": "dft", "known_error": "In our tests on 11 semiconductors with no atom heavier than tellurium, r²SCAN's split-off energies were typically 5% under the measured ones (in Carrier and Wei, arXiv:cond-mat/0403409), while its gaps are usually too narrow, and its spin splittings have had only one test against measurement (Sakano et al., arXiv:1205.3005)."}, "notes": ["The bands, and so the gap, were made self-consistent with spin–orbit coupling, with no atom moved.", "The crystal has an inversion, which with time reversal keeps every level twofold, so no band's spins are split.", "The remaining notes are on the crystal's structure and ground state.", "The gap of a halide in r²SCAN is typically 25 to 35% too narrow, by our tests."], "structure": {"cell": {"a": 5.268, "c": 10.397}, "sites": [["Sr", "2b", 0, 0, 0], ["Mg", "2c", "1/3", "2/3", 0.25], ["Zn", "2d", "2/3", "1/3", 0.25], ["F", "12i", 0.0065, 0.3696, 0.1439]], "relaxed_in": "r²SCAN", "starting_structure": "a calculated one from the Alexandria database"}, "values": {"r²SCAN_gap_without_the_coupling_eV": 6.14, "r²SCAN_gap_with_the_coupling_eV": 6.13, "valence_top_at": "Γ", "conduction_bottom_at": "Γ", "valence_spin_splitting_meV": 0, "valence_spin_splitting_coefficient_α_eV_Å": 0, "conduction_spin_splitting_meV": 0, "conduction_spin_splitting_coefficient_α_eV_Å": 0}, "ground_state": {"method": "r²SCAN", "program": "dft", "energy_above_hull_meV_per_atom": 17, "magnetic_order": "none"}, "notes_on_the_results": {"notes": ["Without the coupling, neither edge is a threefold level that lies clear of the other bands, so no split-off energy is given."]}, "run_times": {"this_property": ["r²SCAN+SOC single point with band energies (18 atoms, 48 k-points, with a search for the band edges over many further k-points): 15 s on 16 vCPUs (AMD EPYC)."]}}